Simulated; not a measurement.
{"formula": "InV3O9", "space_group": "C2/c", "property": "large polarons", "method": {"name": "r²SCAN, by Fröhlich's model and Feynman's solution of it, from the band masses, the Born charges and the vibrations at Γ", "program": "dft", "known_error": "In our tests on six simple semiconductors and halides, the electrons' coupling lay within 20% of the value that follows from measurements in five (listed by Devreese, arXiv:cond-mat/0004497) and was half of it in CuCl (whose measured phonon we took from memory), and holes, edges of d or f bands and compounds of Pb, Bi or Po weren't tested."}, "notes": ["Spin–orbit coupling is left out. Where an edge is made of the levels of In, other than s levels, it can change that carrier's mass severalfold, and the other values change with the mass.", "Masses are in electron masses, at the polar phonons' energy from each band edge, and α is the Fröhlich coupling. The model leaves out short-range forces, which can trap a carrier whatever its α.", "Here k is in the reciprocal vectors of the cell that is given.", "The remaining notes are on the crystal's structure and ground state.", "In our tests on thirteen oxides of pentavalent V, the gap in r²SCAN was from 13% narrower than the measured one to 30% wider, and more often wider."], "structure": {"cell": {"a": 14.443, "b": 7.193, "c": 10.341, "beta": 125.92}, "sites": [["In", "4c", 0.25, 0.25, 0], ["V", "4e", 0, 0.4651, 0.25], ["V", "8f", 0.1159, 0.1016, 0.1773], ["O", "4a", 0, 0, 0], ["O", "8f", 0.0692, 0.3217, 0.193], ["O", "8f", 0.0967, 0.4039, 0.9025], ["O", "8f", 0.1534, 0.0296, 0.8324], ["O", "8f", 0.2252, 0.1266, 0.1666]], "relaxed_in": "r²SCAN", "starting_structure": "a calculated one from the Alexandria database"}, "values": {"electron_frohlich_coupling": 5.2, "electron_polaron_binding_meV": 344, "electron_polaron_mass_m_e": null, "hole_frohlich_coupling": null, "hole_polaron_binding_meV": null, "hole_polaron_mass_m_e": null, "mean_longitudinal_polar_phonon_meV": 61}, "ground_state": {"method": "r²SCAN", "program": "dft", "energy_above_hull_meV_per_atom": 0, "magnetic_order": "none"}, "notes_on_the_results": {"notes": ["ε∞ is 3.55 and ε₀ is 8.39, and 1/ε∞ − 1/ε₀, as a mean over directions, is 0.163. The longitudinal polar modes that screen most lie between 15 and 129 meV. One mean stands for them only roughly.", "Electrons, at a point near k = (1, 0.2, 0): the conductivity mass is 4.1, and α uses ⟨√m⟩² = 3.7. Summed over the polar modes, α is 5.20, and with a mean phonon of 61 meV the length √(ħ/2mω) is 4.1 Å. The polaron is bound by 344 meV, and its mass is 19. With the band's anisotropy, the coupling adds to the polaron's mass, to first order, as α = 5.61 would in a round band. By direction and band, the masses run from about 2.6 to 10 or more, so one mass stands for them only roughly. The polaron's mass counts as no value, since at so strong a coupling it rises steeply with any error in α, and the carrier may trap itself.", "Holes, at Γ: the conductivity mass is 12, and α uses ⟨√m⟩² = 10. Summed over the polar modes, α is 8.64, and with a mean phonon of 62 meV the length √(ħ/2mω) is 2.4 Å. The polaron is bound by 666 meV, and its mass is 830. With the band's anisotropy, the coupling adds to the polaron's mass, to first order, as α = 10.52 would in a round band. By direction and band, the masses run from about 3.6 to 32 or more, so one mass stands for them only roughly. The polaron's binding and mass are unsure, since so strongly coupled a carrier may well trap itself and hop, which a large polaron's model doesn't describe. Many carriers would lie further from the edge than the band was followed, so the conductivity mass and the polaron's mass are rough. None of these numbers for the holes counts as a value, since in r²SCAN another valley at the zone-boundary point k = (1, 0, 0), or a flat stretch of the band, lies within 0.05 eV of their edge, and the model leaves that out.", "Each band within 0.12 eV of an edge is calculated out to 0.4 Å⁻¹ from it, and interpolated smoothly between the calculated directions. The conductivity mass is from the carriers' mean squared speed in those bands, by Boltzmann's weights. Their kT is set to two fifths of the phonons' energy, so that a parabolic band's current would be carried at that energy.", "For the coupling and the range of masses, a band is taken as a parabola in each direction, which understates α and the polaron's mass where it flattens further out. Where it doesn't reach the phonons' energy, the parabola is fitted where it comes nearest to that, and is rough. In the coupling, a split-off band counts by its Boltzmann factor at 300 K, or is left out if it's over 0.04 eV away and flat in some direction. A polaron's mass is the conductivity mass times the factor that Feynman's whole solution gives for the ellipsoid that best fits its band."]}, "run_times": {"this_property": ["r²SCAN DFPT Γ-point phonons, permittivity and Born charges with their ground state (26 atoms, 24 k-points, further k-points of its own for the field's response): 70 s on 16 vCPUs (AMD EPYC).", "r²SCAN single point with band energies, 2 runs (26 atoms, 24 k-points): 19 s (bands at 105 k-points) and 30 s (bands at 197 k-points) on 16 vCPUs (AMD EPYC).", "r²SCAN single point with band energies, 4 runs (26 atoms, 24 k-points): from 15 s (bands at 1 k-point) to 88 s (bands at 197 k-points) on 4 vCPUs, summing to 2.3 min.", "Together these used 41 vCPU-minutes."]}}